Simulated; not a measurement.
{"formula": "Sr2CaAsN", "space_group": "Imma", "property": "Seebeck coefficient against doping and temperature", "of": {"carriers": "holes"}, "method": {"name": "Boltzmann equation at a constant relaxation time, on r²SCAN's bands with spin–orbit coupling and without rVV10", "program": "The DFT code and BoltzTraP2 26.3.1", "known_error": "In our tests on 18 doped crystals with gaps under 1 eV in r²SCAN, it missed 76 measured coefficients by 24 μV/K in the median, and nine in ten by under 100."}, "notes": ["BoltzTraP2 interpolated the bands from 109 k-points that symmetry leaves distinct, and misses further points near the edges by about 1 meV.", "Each mass is that of one parabolic band with as many holes and the same conductivity or Seebeck coefficient. Those are of the holes alone, and count the undoped crystal's own among them.", "The values without an axis are for grains of all orientations side by side.", "While one sign of carrier conducts, the coefficient depends on how the relaxation time changes with energy, and not on its length. The second set of values has scattering in proportion to the density of states, which in doped crystals missed measurements by more, nearly always falling short, and sometimes had the wrong sign.", "Doping only moves the Fermi level in the static crystal's bands, which is crude at 10²¹ per cm³. Phonon drag and polarons are left out, and whether the crystal can be so doped or so heated isn't calculated."], "caution": "Some of these results are doubtful; see the notes after them.", "structure": {"cell": {"a": 7.134, "b": 9.409, "c": 7.241}, "sites": [["Sr", "8g", 0.25, 0.0302, 0.25], ["Ca", "4e", 0, 0.25, 0.9323], ["As", "4e", 0, 0.25, 0.516], ["N", "4a", 0, 0, 0]], "relaxed_in": "r²SCAN+rVV10", "starting_structure": "a calculated one, made by putting other elements into a structure from the Materials Project or the Crystallography Open Database and relaxing it with the learned potential PET-OMat"}, "values": {"net_doping_per_cm3": [1e+18, 1e+19, 1e+20, 1e+21], "seebeck_coefficient_microvolt_per_K": {"300 K": [393, 207, 88, 54], "600 K": [530, 339, 184, 102], "900 K": [341, 437, 265, 140]}, "seebeck_coefficient_with_scattering_by_density_of_states_microvolt_per_K": {"300 K": [323, 140, 15, 6], "600 K": [424, 233, 68, 16], "900 K": [-33, 292, 127, 30]}, "seebeck_coefficient_by_axis_microvolt_per_K": {"a": {"300 K": [383, 196, 70, 54], "600 K": [506, 314, 161, 101], "900 K": [346, 414, 245, 138]}, "b": {"300 K": [404, 217, 90, 49], "600 K": [535, 343, 182, 92], "900 K": [320, 432, 258, 128]}, "c": {"300 K": [417, 233, 122, 56], "600 K": [578, 386, 222, 108], "900 K": [346, 476, 296, 147]}}, "conductivity_over_relaxation_time_1e18_per_ohm_m_s": {"300 K": [0.063, 0.6, 4.3, 28], "600 K": [0.046, 0.45, 3.8, 27], "900 K": [0.054, 0.36, 3.3, 26]}, "conductivity_over_relaxation_time_by_axis_1e18_per_ohm_m_s": {"a": {"300 K": [0.12, 1.1, 6.8, 34], "600 K": [0.077, 0.74, 5.6, 34], "900 K": [0.077, 0.53, 4.6, 32]}, "b": {"300 K": [0.034, 0.33, 2.6, 17], "600 K": [0.027, 0.26, 2.3, 15], "900 K": [0.031, 0.21, 1.9, 14]}, "c": {"300 K": [0.036, 0.35, 3.6, 34], "600 K": [0.036, 0.36, 3.6, 33], "900 K": [0.053, 0.35, 3.4, 31]}}, "undoped_seebeck_coefficient_microvolt_per_K": {"600 K": -207, "900 K": -154}, "undoped_seebeck_coefficient_with_scattering_by_density_of_states_microvolt_per_K": {"600 K": -467, "900 K": -353}, "undoped_seebeck_coefficient_by_axis_microvolt_per_K": {"a": {"600 K": -142, "900 K": -126}, "b": {"600 K": -192, "900 K": -189}, "c": {"600 K": -314, "900 K": -171}}, "undoped_conductivity_over_relaxation_time_1e18_per_ohm_m_s": {"600 K": 0.0023, "900 K": 0.048}, "undoped_conductivity_over_relaxation_time_by_axis_1e18_per_ohm_m_s": {"a": {"600 K": 0.0034, "900 K": 0.066}, "b": {"600 K": 0.0013, "900 K": 0.028}, "c": {"600 K": 0.0023, "900 K": 0.05}}, "undoped_carriers_of_each_sign_per_cm3": {"600 K": 1.7e+16, "900 K": 4.3e+17}, "fermi_level_below_the_valence_band_top_eV": {"300 K": [-0.05, 0.01, 0.13, 0.33], "600 K": [-0.18, -0.06, 0.09, 0.31], "900 K": [-0.33, -0.17, 0.03, 0.28]}, "conductivity_mass_in_electron_masses": {"300 K": [0.45, 0.47, 0.65, 0.99], "600 K": [0.61, 0.62, 0.73, 1.0], "900 K": [0.78, 0.79, 0.85, 1.1]}, "seebeck_mass_in_electron_masses": {"300 K": [0.46, 0.47, 0.67, 1.8], "600 K": [0.67, 0.69, 0.9, 1.9], "900 K": [1.0, 1.0, 1.2, 1.8]}, "highest_power_factor_over_relaxation_time_1e10_W_per_m_K2_s": {"300 K": 8.3, "600 K": 29, "900 K": 51}, "doping_at_that_power_factor_per_cm3": {"300 K": 1e+21, "600 K": 1e+21, "900 K": 1e+21}, "seebeck_coefficient_at_that_power_factor_microvolt_per_K": {"300 K": 54, "600 K": 102, "900 K": 140}, "with_a_coefficient_of_at_least_100_microvolt_per_K": {"highest_power_factor_over_relaxation_time_1e10_W_per_m_K2_s": {"300 K": 3.1}, "doping_at_that_power_factor_per_cm3": {"300 K": 6e+19}, "seebeck_coefficient_at_that_power_factor_microvolt_per_K": {"300 K": 101}}, "gap_of_these_bands_eV": 0.73}, "ground_state": {"method": "r²SCAN+rVV10", "program": "dft", "energy_above_hull_meV_per_atom": 16, "magnetic_order": "none"}, "notes_on_the_results": {"notes": ["The undoped crystal's own electrons and holes change the coefficient by 10 μV/K or more up to 10¹⁸ per cm³ at 900 K, and the second set's often at heavier doping and lower temperature too. Those values hang on the gap, and on giving electrons and holes the same relaxation time. r²SCAN usually makes a gap too narrow. HSE06 gives these bands a gap of 1.09 eV.", "The bands have a gap of 0.73 eV, against a gap of 0.73 eV without spin–orbit coupling.", "Within 0.3 eV of their top, the valence bands have maxima at Γ (one valley), at Γ (one valley, 0.15 eV lower) and at Γ (one valley, 0.24 eV lower).", "The undoped values hang on the gap, and the coefficient above all on the assumption that electrons and holes have the same relaxation time. At 600 K they hold only for a perfect crystal, since a real one's defects can outnumber so few carriers. At 300 K the gap is too wide for the sums to give them.", "The highest power factor is sought among the dopings of 10¹⁷ to 10²¹ per cm³ that give the coefficient the carriers' own sign, and leave the Fermi level within 0.5 eV of the gap. At 300, 600 and 900 K it is still rising at one of those limits. At 300 K its coefficient is under 100 μV/K in size, so the carriers' own conduction of heat would leave a poor thermoelectric.", "The remaining notes are on the crystal's structure and ground state.", "At its size, the gap in r²SCAN+rVV10 is typically 20 to 40% too narrow, by our tests, and can be under half the real one."]}, "run_times": {"this_property": ["r²SCAN single point, 2 runs (10 atoms): 4 s (48 k-points) and 9 s (192 k-points) on 4 vCPUs.", "r²SCAN single point with band energies (10 atoms, 108 k-points, bands at 95 k-points): 5 s on 16 vCPUs (AMD EPYC).", "r²SCAN single point with band energies (10 atoms, 108 k-points, bands at 4 k-points): 9 s on 4 vCPUs (Intel Xeon 6975P-C).", "r²SCAN+SOC single point with band energies, 3 runs (10 atoms, 72 k-points): from 21 s (bands at 9 k-points) to 2.5 min (bands at 38 k-points) on 4 vCPUs, summing to 3.6 min.", "r²SCAN+SOC single point with band energies (10 atoms, 72 k-points, bands at 29 k-points): 10 s on 16 vCPUs (AMD EPYC).", "BoltzTraP2, band interpolation and Boltzmann transport (10 atoms, 9 bands, 109 irreducible k-points): 9 s on 4 vCPUs (AMD EPYC).", "BoltzTraP2, band interpolation and search for valleys (10 atoms, 9 bands, 109 irreducible k-points): 8 s on 4 vCPUs (Intel Xeon).", "Together these used 21 vCPU-minutes."]}}